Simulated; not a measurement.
{"formula": "Ba2CdIrO6", "space_group": "Fm-3m", "property": "Bader charges", "method": {"name": "r²SCAN, with Bader's analysis of the density", "program": "our DFT code", "known_error": "In our tests on over 100 crystals, our DFT code's and VASP's mean charges of an element differed by 0.01 e in the median, and by about 0.3 e at most, in perchlorates, where our DFT code's match a calculation with all the electrons."}, "notes": ["A Bader charge is not an oxidation state: in a salt it's usually smaller, and in an alloy it also counts how the atoms share the space.", "Our own script averages the atoms' charges, and gives any maximum of the density on a bond between two like atoms of a non-metal or metalloid to those atoms.", "The values leave out spin–orbit coupling.", "The remaining notes are on the crystal's structure and ground state.", "With spin–orbit coupling a gap in r²SCAN is usually too narrow, so it needn't be nearer the real one than the gap without.", "The magnetic orders were compared without spin–orbit coupling, which is strong on Ir, and can change which is lowest.", "r²SCAN can choose the wrong magnetic order, or give one to a crystal that really has none."], "caution": "The crystal's structure or ground state is in some doubt; see the notes after the results.", "structure": {"cell": {"a": 8.332}, "sites": [["Ba", "8c", 0.25, 0.25, 0.25], ["Cd", "4a", 0, 0, 0], ["Ir", "4b", 0.5, 0.5, 0.5], ["O", "24e", 0.2685, 0, 0]], "relaxed_in": "r²SCAN", "starting_structure": "a calculated one from the Alexandria database"}, "values": {"mean_charges_e": {"Ba": 1.61, "Cd": 1.39, "Ir": 2.27, "O": -1.15}, "mean_basin_volumes_Å3": {"Ba": 22.5, "Cd": 12.8, "Ir": 10.2, "O": 12.8}}, "ground_state": {"method": "r²SCAN", "program": "our DFT code", "energy_above_hull_meV_per_atom": 0, "magnetic_order": "antiferromagnetic"}, "notes_on_the_results": {"notes": ["The remaining notes are on the crystal's structure and ground state.", "Without a U, the gap in r²SCAN of a compound with moments on an open d shell can be several times too narrow."]}, "run_times": {"this_property": ["Our DFT code, r²SCAN single point with Bader charges (20 atoms, 150 k-points, spin-polarised): 42 s on 16 vCPUs (Intel Xeon)."]}}